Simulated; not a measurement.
{"formula": "CsRbHI3", "space_group": "Cmcm", "property": "relaxed structure and formation energy", "method": {"name": "r²SCAN+rVV10", "program": "our DFT code"}, "notes": ["A learned potential took the relaxation's first steps, and DFT finished it. No distortion of lower symmetry was looked for, except any that an order of spins or orbitals brings, so the crystal may be unstable against one.", "The values with spin–orbit coupling rest on a further run, with no atom moved. All the others leave it out. In our tests on six compounds, our DFT code and VASP differed by 0.01 eV per atom on average in the coupling's effect on the formation energy.", "The hull is built from a list of measured and predicted phases of these elements, in the same method. Most of those were relaxed by a learned potential and then loosely by DFT, which in a few left the potential's cell as it was.", "A label such as I1 counts that element's sites, in the structure's order.", "The formation energy is relative to bcc Cs, bcc Rb, H₂ molecules and solid I₂.", "Our list of phases has no other structure of this formula, so none was compared.", "The gap of a halide in r²SCAN+rVV10 is typically 25 to 35% too narrow, by our tests.", "With spin–orbit coupling a gap in r²SCAN+rVV10 is usually too narrow, so it needn't be nearer the real one than the gap without."], "structure": {"cell": {"a": 5.38, "b": 18.197, "c": 11.376}, "sites": [["Cs", "4c", 0, 0.2546, 0.25], ["Rb", "4a", 0, 0, 0], ["H", "4c", 0, 0.6323, 0.25], ["I", "4c", 0, 0.8915, 0.25], ["I", "8f", 0, 0.3653, 0.5811]], "relaxed_in": "r²SCAN+rVV10", "before_relaxation": {"source": "a calculated one from the Alexandria database", "space_group": "Cmcm", "cell": {"a": 5.476, "b": 18.819, "c": 11.921}, "sites": [["Cs", "4c", 0, 0.262, 0.25], ["Rb", "4a", 0, 0, 0], ["H", "4c", 0, 0.6299, 0.25], ["I", "4c", 0, 0.8972, 0.25], ["I", "8f", 0, 0.3665, 0.5883]]}}, "values": {"formation_energy_eV_per_atom": -1.121, "energy_above_hull_meV_per_atom": 69, "cohesive_energy_eV_per_atom": 2.5, "band_gap_eV": 4.01, "gap_is_direct": true, "least_direct_gap_eV": 4.01, "density_g_per_cm3": 3.58, "volume_Å3_per_atom": 46.41, "magnetic_order": "none", "formation_energy_with_spin_orbit_eV_per_atom": -1.108, "band_gap_with_spin_orbit_eV": 3.75, "least_direct_gap_with_spin_orbit_eV": 3.75, "dimensions_of_bonding": 3, "is_polar": false, "nearest_neighbours_Å": {"H–I": 1.92, "Rb–I": 3.46, "Cs–I": 3.67}, "neighbours": {"Cs": "8 I (2 at 3.67, 4 at 3.96 and 2 at 4.27 Å)", "Rb": "6 I (2 at 3.46 and 4 at 3.75 Å) [RbI₆ octahedron, angles 80 to 100°]", "H": "2 I at 1.92 Å (177° apart)", "I1": "2 Rb at 3.46 Å and 2 Cs at 3.67 Å", "I2": "1 H at 1.92 Å, 2 Rb at 3.75 Å and 3 Cs (2 at 3.96 and 1 at 4.27 Å)"}, "lowest_mixture_of_other_formulas": [{"formula": "CsI3", "space_group": "Pnma", "share_of_atoms": 0.333, "formation_energy_eV_per_atom": -0.954, "structure_is_from": "the Materials Project"}, {"formula": "RbI", "space_group": "Fm-3m", "share_of_atoms": 0.333, "formation_energy_eV_per_atom": -1.71, "structure_is_from": "the Materials Project"}, {"formula": "H2", "space_group": "I4/mmm", "share_of_atoms": 0.167, "formation_energy_eV_per_atom": -0.004, "structure_is_from": "the Materials Project"}, {"formula": "CsI", "space_group": "Pm-3m", "share_of_atoms": 0.167, "formation_energy_eV_per_atom": -1.802, "structure_is_from": "the Materials Project"}], "energy_above_that_mixture_meV_per_atom": 69}, "notes_on_the_results": {"notes": ["No moments survive from a start with parallel spins.", "The band gap is direct, at Γ."], "on_the_method": {"known_error": "On compounds with a large volume per atom in our tests, it missed measured formation enthalpies by 0.06 eV per atom and volumes by 1.7% on average. Its competing phases and elements may have used any of our builds. Put on one zero, their energies agreed within 0.13 meV per atom in nine of ten, but about one magnetic run in fifty ended in another state."}}, "run_times": {"relaxation_and_ground_state": ["The learned potential PET-MAD, first guess at the structure, which DFT may not use (12 atoms): 11 s on 4 vCPUs (Intel Xeon).", "Our DFT code, r²SCAN+rVV10 single point, 2 runs (12 atoms): 17 s (12 k-points) and 40 s (24 k-points, spin-polarised) on 4 vCPUs (Intel Xeon).", "Our DFT code, r²SCAN+rVV10 relaxation, 2 runs (12 atoms): 10 s (80 k-points, 2 steps) and 17 s (24 k-points, 7 steps) on 16 vCPUs (Intel Xeon).", "Our DFT code, r²SCAN+rVV10 single point with band energies (12 atoms, 24 k-points, bands at 49 k-points): 18 s on 16 vCPUs (Intel Xeon).", "Our DFT code, r²SCAN+rVV10 single point with band energies (12 atoms, 24 k-points, bands at 8 k-points): 22 s on 4 vCPUs (Intel Xeon).", "Our DFT code, r²SCAN+rVV10+SOC single point with band energies, 2 runs (12 atoms, 12 k-points): 23 s (bands at 10 k-points) and 34 s (with a search for the band edges over many further k-points) on 16 vCPUs (Intel Xeon).", "Together these used 33 vCPU-minutes."]}}